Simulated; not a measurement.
{"formula": "BaY2F8", "space_group": "C2/m", "property": "Seebeck coefficient against doping and temperature", "of": {"carriers": "electrons"}, "method": {"name": "Boltzmann equation at a constant relaxation time, on r²SCAN's bands with spin–orbit coupling", "program": "The DFT code and BoltzTraP2 26.3.1", "known_error": "In our only tests with gaps over 1 eV in r²SCAN, on three oxides and TiCoSb, whose gaps reach 2.2 eV, it fell short of all 14 measured coefficients, typically by a third."}, "notes": ["BoltzTraP2 interpolated the bands from 125 k-points that symmetry leaves distinct, and misses further points near the edges by about 1 meV.", "Each mass is that of one parabolic band with as many electrons and the same conductivity or Seebeck coefficient.", "The values without an axis are for grains of all orientations side by side. In so low a symmetry the axes are the conductivity's principal ones, which are found anew at each doping and temperature.", "While one sign of carrier conducts, the coefficient depends on how the relaxation time changes with energy, and not on its length. The second set of values has scattering in proportion to the density of states, which in doped crystals missed measurements by more, nearly always falling short, and sometimes had the wrong sign.", "Doping only moves the Fermi level in the static crystal's bands, which is crude at 10²¹ per cm³. Phonon drag and polarons are left out, and whether the crystal can be so doped or so heated isn't calculated.", "The remaining notes are on the crystal's structure and ground state.", "The gap of a halide in r²SCAN is typically 25 to 35% too narrow, by our tests."], "caution": "Some of these results are doubtful; see the notes after them.", "values": {"net_doping_per_cm3": [1e+18, 1e+19, 1e+20, 1e+21], "seebeck_coefficient_microvolt_per_K": {"300 K": [-525, -330, -160, -80], "600 K": [-666, -468, -280, -132], "900 K": [-742, -544, -349, -174]}, "seebeck_coefficient_with_scattering_by_density_of_states_microvolt_per_K": {"300 K": [-454, -259, -86, 11], "600 K": [-561, -364, -174, -34], "900 K": [-635, -437, -243, -79]}, "seebeck_coefficient_by_axis_microvolt_per_K": {"best conducting": {"300 K": [-534, -339, -173, -104], "600 K": [-696, -499, -312, -159], "900 K": [-772, -574, -379, -198]}, "second": {"300 K": [-525, -330, -158, -57], "600 K": [-646, -449, -259, -99], "900 K": [-712, -513, -318, -139]}, "third": {"300 K": [-511, -316, -140, -45], "600 K": [-624, -427, -237, -85], "900 K": [-691, -493, -298, -122]}}, "conductivity_over_relaxation_time_1e18_per_ohm_m_s": {"300 K": [0.021, 0.21, 1.9, 12], "600 K": [0.014, 0.14, 1.4, 10], "900 K": [0.011, 0.11, 1.0, 8.6]}, "conductivity_over_relaxation_time_by_axis_1e18_per_ohm_m_s": {"best conducting": {"300 K": [0.025, 0.25, 2.4, 19], "600 K": [0.021, 0.21, 2.0, 18], "900 K": [0.018, 0.18, 1.7, 16]}, "second": {"300 K": [0.022, 0.22, 2.0, 11], "600 K": [0.014, 0.14, 1.3, 8.5], "900 K": [0.0093, 0.092, 0.89, 6.6]}, "third": {"300 K": [0.015, 0.15, 1.3, 5.3], "600 K": [0.0085, 0.084, 0.76, 4.2], "900 K": [0.005, 0.05, 0.47, 3.2]}}, "fermi_level_above_the_conduction_band_bottom_eV": {"300 K": [-0.09, -0.03, 0.05, 0.17], "600 K": [-0.26, -0.14, -0.02, 0.14], "900 K": [-0.47, -0.29, -0.11, 0.1]}, "conductivity_mass_in_electron_masses": {"300 K": [1.4, 1.4, 1.5, 2.4], "600 K": [2.0, 2.0, 2.1, 2.8], "900 K": [2.7, 2.7, 2.7, 3.3]}, "seebeck_mass_in_electron_masses": {"300 K": [1.3, 1.3, 1.4, 2.8], "600 K": [1.9, 1.9, 2.0, 2.6], "900 K": [2.3, 2.3, 2.3, 2.5]}, "highest_power_factor_over_relaxation_time_1e10_W_per_m_K2_s": {"300 K": 7.9, "600 K": 18, "900 K": 26}, "doping_at_that_power_factor_per_cm3": {"300 K": 8e+20, "600 K": 8e+20, "900 K": 1e+21}, "seebeck_coefficient_at_that_power_factor_microvolt_per_K": {"300 K": -90, "600 K": -143, "900 K": -174}, "with_a_coefficient_of_at_least_100_microvolt_per_K": {"highest_power_factor_over_relaxation_time_1e10_W_per_m_K2_s": {"300 K": 7.4}, "doping_at_that_power_factor_per_cm3": {"300 K": 5e+20}, "seebeck_coefficient_at_that_power_factor_microvolt_per_K": {"300 K": -100}}, "gap_of_these_bands_eV": 7.98}, "structure": {"cell": {"a": 6.979, "b": 10.497, "c": 4.267, "beta": 99.88}, "sites": [["Ba", "2a", 0, 0, 0], ["Y", "4h", 0, 0.3239, 0.5], ["F", "4g", 0, 0.2587, 0], ["F", "4i", 0.3913, 0, 0.2216], ["F", "8j", 0.1873, 0.1398, 0.5629]], "relaxed_in": "r²SCAN", "starting_structure": "a calculated one from the Materials Project"}, "ground_state": {"method": "r²SCAN", "program": "dft", "energy_above_hull_meV_per_atom": 0, "magnetic_order": "none"}, "notes_on_the_results": {"notes": ["The bands have a gap of 7.98 eV, against a gap of 7.98 eV without spin–orbit coupling.", "Within 0.3 eV of their bottom, the conduction bands have minima at Γ (one valley), at the zone-boundary point k = (0.5, 0.5, 0) (one valley, 0.15 eV higher) and at a point near k = (0.38, 0.01, −0.01) (2 valleys, 0.30 eV higher). Here k is in the reciprocal axes of the conventional cell. Valleys with a barrier of under 15 meV between them count as one.", "The highest power factor is sought among the dopings of 10¹⁷ to 10²¹ per cm³ that give the coefficient the carriers' own sign, and leave the Fermi level within 0.5 eV of the gap. At 900 K it is still rising at one of those limits. At 300 K its coefficient is under 100 μV/K in size, so the carriers' own conduction of heat would leave a poor thermoelectric."]}, "run_times": {"this_property": ["r²SCAN+SOC single point with band energies, 2 runs (11 atoms, 72 k-points): 14 s (bands at 88 k-points) and 37 s (bands at 77 k-points) on 16 vCPUs.", "BoltzTraP2, band interpolation and Boltzmann transport (11 atoms, 16 bands, 125 irreducible k-points): 7 s on 4 vCPUs (AMD EPYC).", "BoltzTraP2, band interpolation and search for valleys (11 atoms, 16 bands, 125 irreducible k-points): 2 s on 4 vCPUs (AMD EPYC).", "Together these used 14 vCPU-minutes."]}}